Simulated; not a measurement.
{"formula": "MnCoP6", "space_group": "C2/m", "property": "orbital make-up of the electronic states", "method": {"name": "r²SCAN, with Löwdin's projections of the states", "program": "our DFT code", "known_error": "In our tests on 61 crystals, our DFT code and VASP agreed within 0.05 eV on a centre and 1 point on a share nine times in ten, but another choice of orbitals often changes a share by 10 to 60% of itself, and typically moves a centre by 0.1 eV, or by 0.3 for an early metal's d and 0.7 for a metal's p."}, "notes": ["Our DFT code projects the states on free atoms' orbitals, made orthogonal by Löwdin's method, and our own script averages over energy, so counts and shares are approximate.", "A shell's centre is the mean energy of the middle 80% of its filled states, over all its element's atoms, and its marks are the means around their 10% and 90% points. Its count includes its share of the bonds, so a formally empty shell has one too.", "Energies are from the Fermi level, and states are counted down to −12 eV, or −17 for P 3p. A shell may have gaps between its marks, so its centre is a mean and needn't be a level. Weight in a distant band can pull a mark far out, and the centre too.", "Densities of states are of both spins, and are converged to about 5%, except beside narrow peaks and in dips. Those at the Fermi level are averaged over about 0.1 eV, so beside a steep edge they take in its tail.", "The rest of the states lies in shells that aren't named, such as most elements' outer s, or in no orbital, as between the atoms. Most metals' empty p shells aren't projected on, so their neighbours' counts and shares take in part of that weight.", "The remaining notes are on the crystal's structure and ground state.", "r²SCAN puts the magnetic metals Cr, Fe and Co too low in energy beside many of their compounds, so one that has been made can seem unstable, most of all where that element is among its competing phases.", "r²SCAN can give a metal moments that are too large, or that the real one lacks, and can choose the wrong order."], "values": {"filled_shells": {"Mn 3d": {"electrons_per_atom": 5.8, "centre_eV": -2.76, "lower_mark_eV": -5.2, "upper_mark_eV": -0.8}, "Co 3d": {"electrons_per_atom": 7.9, "centre_eV": -2.53, "lower_mark_eV": -4.8, "upper_mark_eV": -1.5}, "P 3p": {"electrons_per_atom": 3.4, "centre_eV": -4.41, "lower_mark_eV": -9.7, "upper_mark_eV": -1.6}}, "states_at_the_fermi_level_per_eV_per_atom": 0.3, "mean_states_per_eV_per_atom_in_ranges_from_the_fermi_level": {"−1.5 to 0 eV": 0.29, "−0.3 to 0 eV": 0.31, "0 to 0.3 eV": 0.25, "0 to 1.5 eV": 0.36}, "shares_at_the_fermi_level_percent": {"Mn 3d": 57, "P 3p": 27, "Co 3d": 6, "the rest": 10}, "states_at_the_fermi_level_per_eV_per_atom_of_its_element": {"Mn 3d": 1.39, "Co 3d": 0.15, "P 3p": 0.11}}, "structure": {"cell": {"a": 10.991, "b": 7.777, "c": 7.865, "beta": 134.49}, "sites": [["Mn", "4e", 0.25, 0.25, 0], ["Co", "4f", 0.25, 0.25, 0.5], ["P", "4i", 0.1429, 0, 0.7824], ["P", "4i", 0.1529, 0, 0.5081], ["P", "8j", 0.0067, 0.357, 0.3592], ["P", "8j", 0.1427, 0.1499, 0.1493]], "relaxed_in": "r²SCAN", "starting_structure": "a calculated one from the Alexandria database"}, "ground_state": {"method": "r²SCAN", "program": "our DFT code", "energy_above_hull_meV_per_atom": 63, "magnetic_order": "ferromagnetic"}, "notes_on_the_results": {"notes": ["Within 1.5 eV of the Fermi level the density of states, per eV and atom and averaged over about 0.1 eV, is highest (0.92) at the lower end of that range. Within 1.5 eV of the Fermi level it is lowest (0.13) at −0.55 eV."]}, "run_times": {"this_property": ["Our DFT code, r²SCAN single point with density of states (16 atoms, 7×7×7 k-mesh, 12×12×12 k-mesh for the density of states, spin-polarised): 3.2 min on 16 vCPUs (Intel Xeon)."]}}